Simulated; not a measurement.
{"material": "amorphous SiO₂/largely crystalline HfO₂ with an oxide layer of 75% Ho and 25% Ti", "family": "dipole layers between amorphous silica and largely crystalline hafnia", "design": {"dopant": "Ti", "codopant": "Ho", "share": 75}, "added_cations_1e14_per_cm2": {"Ho": 5.44, "Ti": 1.81}, "method": "Learned potentials made this structure. NEP89 quenched the two films, and PET-MAD relaxed them, and then, with every mass set to 25 u, melted the middle of the stack at 5000 K, held it at 3200 K for 4.5 ps, cooled it to 1400 K in 9 ps and then to 100 K, and relaxed it. r²SCAN in our DFT code at 500 eV (PAW, Γ point, dipole correction) then relaxed it for up to 12 steps, towards 0.12 eV/Å. Atoms tagged 0 stayed where the potentials put them, and those tagged 2 moved as one body. The undoped stacks' and crystalline oxides' values were calculated beforehand in our DFT code, with the same PAW files. A threshold shift is the vacuum step of a blank, which is the same stack with a layer of HfO₂, less this stack's. The learned potential is poor for open 4f shells, so it melted Y in place of Ho, and only the DFT relaxation tells the two apart. There Ho is trivalent, with its 4f electrons held in the core, so their levels are left out of the gap.", "check_against_measurements": "This method missed its check: for six elements, differences between mean shifts were 0.32 V off, where 0.25 was allowed and predicting no change gives 0.44. That supports a large change's direction, and not its size. The other quantities are unchecked. No measured shift was compared for Ho. Measured with Ti alone, in other stacks: about +0.25 V for 1 nm of its oxide (Maeng et al., Applied Physics Letters 96, 082905, 2010).", "limits": "There is no silicon channel, gate metal or fixed charge, and the layer was put at the interface by hand. The potentials have no explicit long-range electrostatics. PET-MAD's energies favour large dipoles more than r²SCAN's do, so it probably exaggerates differences between layers. The slab's free faces can set its gap. The melt's height is fixed by an assumed volume for each oxide, which the added thickness mostly repeats.", "note": "This is one small glass. Its step scatters from glass to glass by 0.6 to 1.2 V, depending on the layer, so only the mean of many is a prediction. A state's shares are as our DFT code divides it among the atoms, and another division would give other shares.", "caution": "Some of these results are doubtful; see the notes after them.", "zero_of_the_shifts": "The blank only adds HfO₂ to HfO₂, which should shift nothing, yet its vacuum step lies 0.26 ± 0.05 V from that of the stack with no layer, for an unknown cause. So the zero of these shifts is unsure by about that much, and those from the blank were mostly more negative than the measured ones. This layer's mean shift is negative from the blank and positive from the stack with no layer, so the calculation doesn't show which way it moves a threshold.", "threshold_shift_of_all_cells_V": {"mean": -0.199, "standard_error": 0.074, "cells": 127, "mean_from_the_stack_with_no_layer": 0.061}, "r2SCAN": {"vacuum_step_hafnia_less_silica_eV": -1.471, "slab_gap_eV": 3.841, "highest_filled_state_shares": {"Si": 0.0, "O": 0.96, "Hf": 0.04, "Ho": 0.0, "Ti": 0.0}, "lowest_empty_state_shares": {"Si": 0.0, "O": 0.23, "Hf": 0.04, "Ho": 0.03, "Ti": 0.7}, "threshold_shift_V": -0.145, "largest_force_left_eV_per_angstrom": 0.078, "dopants": {"Ho": {"effective_coordination_number": 5.01, "oxygen_bond_angstrom": 2.233, "share_of_its_oxygens_on_Si": 0.46, "share_of_its_oxygens_on_Hf": 0.46}, "Ti": {"effective_coordination_number": 4.21, "oxygen_bond_angstrom": 1.852, "share_of_its_oxygens_on_Si": 0.33, "share_of_its_oxygens_on_Hf": 0.33}}, "Si_O_Si_bridges": 41, "oxygens_on_one_Si": 14, "O_O_bonds": 0}, "structure_from_the_learned_potentials": {"cell_angstrom": [10.5, 10.5, 29.0], "elements": "Si O Si O O O O O O Si O O O O Si Si O Si O Si O O O O Si O Si Si O O Si O O Si Si Si O O O Si O Si O O O Si Si Si Si O O O O O O O O O O O Si Si O O Si O O Si O O O O Hf O O O O O O O O O O O Hf Hf Hf O Hf O O O O O Hf Hf O O Hf O Hf O O O Hf O O O O Hf Hf O O Hf O O O O Hf Hf O O Hf Hf O O Hf O O Hf O O O Hf Hf O O O Hf O Hf O Hf O Ho O O O Ho O Ho O Ho O Ti Ho O O O Ti O O Ho O O", "tags": "111010101100101011100001100001100000100110101101111001101110001000011100111121222112111212221112212122221211222122212111211211122111122112212222111111111111111111111", "positions_angstrom": [[2.788, 8.479, 11.707], [10.415, 0.857, 10.187], [2.694, 8.061, 16.267], [9.895, 1.526, 6.136], [6.219, 2.421, 12.368], [2.95, 8.216, 5.414], [4.593, 4.643, 16.267], [3.954, 6.67, 8.838], [8.116, 4.272, 12.174], [7.554, 2.869, 11.562], [7.539, 0.433, 5.367], [5.524, 9.154, 5.339], [1.553, 7.399, 11.678], [8.316, 4.594, 7.779], [9.165, 0.347, 11.08], [4.426, 3.384, 8.662], [3.329, 3.16, 12.734], [7.238, 4.383, 8.966], [2.004, 2.319, 10.475], [0.412, 2.685, 6.679], [1.203, 8.597, 7.325], [1.874, 0.763, 8.303], [1.94, 2.366, 6.262], [7.477, 5.644, 10.014], [8.402, 5.653, 11.352], [10.326, 4.081, 6.114], [7.068, 9.426, 5.809], [8.041, 10.284, 8.408], [0.317, 2.795, 8.308], [5.682, 8.418, 9.8], [3.417, 2.483, 11.284], [9.375, 7.399, 7.359], [2.1, 6.208, 6.908], [9.219, 7.242, 5.742], [4.06, 9.236, 6.068], [2.875, 1.327, 7.113], [4.227, 1.006, 11.401], [3.12, 4.274, 8.333], [8.546, 5.795, 5.417], [8.06, 6.922, 13.98], [7.5, 10.314, 16.241], [1.636, 7.568, 6.135], [9.331, 9.844, 12.294], [5.764, 4.244, 8.308], [7.444, 3.09, 9.96], [5.361, 1.041, 12.559], [8.265, 1.59, 6.244], [4.262, 8.252, 9.098], [0.63, 6.832, 10.49], [4.445, 3.233, 10.261], [7.964, 10.301, 10.038], [0.289, 7.352, 5.209], [3.415, 0.221, 6.069], [9.959, 5.88, 11.092], [4.147, 7.929, 12.369], [9.588, 9.929, 8.073], [7.863, 6.902, 12.298], [3.092, 8.835, 10.116], [8.617, 1.695, 11.885], [7.849, 1.303, 7.823], [10.303, 8.498, 8.123], [2.657, 5.803, 8.383], [1.464, 5.925, 9.46], [7.112, 9.356, 7.441], [8.732, 4.411, 6.235], [4.313, 8.902, 7.62], [8.168, 8.371, 5.208], [1.013, 1.696, 9.343], [6.532, 7.96, 17.631], [10.443, 8.054, 9.67], [4.19, 2.051, 7.759], [7.878, 3.098, 5.743], [7.876, 9.706, 18.203], [8.716, 8.264, 14.599], [2.379, 5.906, 18.173], [6.699, 2.849, 17.828], [0.753, 4.22, 23.792], [2.421, 3.362, 17.935], [4.254, 4.22, 23.792], [0.754, 9.469, 23.792], [9.506, 1.81, 21.782], [6.518, 6.841, 14.475], [4.396, 3.155, 19.54], [7.754, 9.468, 23.791], [9.46, 2.005, 19.665], [3.993, 4.656, 18.246], [6.02, 7.247, 19.602], [4.255, 9.468, 23.792], [0.718, 4.562, 18.32], [6.005, 9.786, 21.972], [6.003, 1.813, 21.782], [9.505, 9.785, 21.971], [4.23, 0.708, 20.059], [0.786, 8.456, 19.94], [5.881, 6.363, 16.332], [2.503, 8.318, 23.363], [4.251, 7.028, 23.73], [4.09, 7.289, 16.407], [9.505, 3.069, 23.364], [9.531, 0.549, 18.175], [4.255, 5.653, 22.262], [7.756, 4.219, 23.792], [7.757, 7.027, 23.732], [4.256, 1.779, 23.739], [9.542, 7.281, 19.714], [2.504, 4.538, 21.974], [6.153, 0.392, 18.238], [9.082, 5.745, 14.373], [9.505, 4.533, 21.97], [6.005, 3.068, 23.365], [9.505, 8.318, 23.363], [7.778, 5.918, 20.123], [0.754, 7.027, 23.736], [4.256, 0.406, 22.266], [2.499, 7.064, 21.778], [4.324, 8.381, 19.444], [0.755, 1.778, 23.738], [9.669, 8.524, 17.87], [0.706, 9.914, 18.553], [2.543, 7.268, 19.665], [2.506, 1.816, 21.784], [4.796, 1.55, 16.324], [7.808, 4.579, 18.526], [2.504, 3.07, 23.367], [3.189, 9.535, 15.7], [2.231, 8.534, 17.816], [2.537, 2.035, 19.609], [6.006, 4.536, 21.974], [6.005, 7.061, 21.78], [6.085, 1.899, 19.676], [5.906, 5.579, 18.356], [0.727, 3.121, 19.811], [7.811, 0.613, 20.087], [7.756, 0.403, 22.265], [0.754, 5.655, 22.262], [7.776, 8.421, 19.811], [4.148, 5.915, 20.105], [7.754, 1.777, 23.734], [0.756, 0.406, 22.265], [0.742, 5.898, 20.112], [7.757, 5.652, 22.263], [9.508, 7.061, 21.78], [6.004, 8.318, 23.362], [2.506, 9.79, 21.975], [10.042, 6.91, 16.139], [0.355, 4.801, 16.3], [2.284, 9.728, 12.658], [7.63, 5.162, 16.501], [6.104, 8.314, 11.785], [7.766, 3.18, 20.043], [8.233, 10.458, 14.108], [1.977, 1.437, 14.746], [9.042, 3.85, 15.552], [6.406, 10.3, 12.734], [6.56, 1.517, 16.52], [3.602, 2.935, 14.935], [1.433, 7.539, 15.487], [2.282, 0.656, 18.144], [9.415, 3.344, 17.973], [2.858, 0.058, 14.184], [4.486, 1.007, 13.935], [0.721, 0.644, 20.162], [4.153, 10.058, 17.928], [7.713, 2.082, 15.092], [9.515, 5.927, 18.232]]}, "structure_after_r2SCAN": {"cell_angstrom": [10.5, 10.5, 29.0], "elements": "Si O Si O O O O O O Si O O O O Si Si O Si O Si O O O O Si O Si Si O O Si O O Si Si Si O O O Si O Si O O O Si Si Si Si O O O O O O O O O O O Si Si O O Si O O Si O O O O Hf O O O O O O O O O O O Hf Hf Hf O Hf O O O O O Hf Hf O O Hf O Hf O O O Hf O O O O Hf Hf O O Hf O O O O Hf Hf O O Hf Hf O O Hf O O Hf O O O Hf Hf O O O Hf O Hf O Hf O Ho O O O Ho O Ho O Ho O Ti Ho O O O Ti O O Ho O O", "tags": "111010101100101011100001100001100000100110101101111001101110001000011100111121222112111212221112212122221211222122212111211211122111122112212222111111111111111111111", "positions_angstrom": [[2.643, 8.531, 11.629], [10.426, 0.855, 10.161], [2.709, 7.94, 15.923], [9.895, 1.526, 6.136], [6.205, 2.359, 12.289], [2.95, 8.216, 5.414], [4.564, 4.529, 15.97], [3.954, 6.67, 8.838], [8.075, 4.249, 12.14], [7.548, 2.828, 11.52], [7.539, 0.433, 5.367], [5.524, 9.154, 5.339], [1.495, 7.367, 11.656], [8.316, 4.594, 7.779], [9.181, 0.331, 11.03], [4.426, 3.384, 8.662], [3.287, 3.122, 12.696], [7.237, 4.356, 8.946], [1.992, 2.349, 10.442], [0.412, 2.685, 6.679], [1.203, 8.597, 7.325], [1.874, 0.763, 8.303], [1.94, 2.366, 6.262], [7.447, 5.617, 9.978], [8.394, 5.62, 11.288], [10.326, 4.081, 6.114], [7.068, 9.426, 5.809], [8.041, 10.284, 8.408], [0.317, 2.795, 8.308], [5.598, 8.43, 9.899], [3.401, 2.475, 11.241], [9.375, 7.399, 7.359], [2.1, 6.208, 6.908], [9.219, 7.242, 5.742], [4.06, 9.236, 6.068], [2.875, 1.327, 7.113], [4.204, 0.992, 11.286], [3.12, 4.274, 8.333], [8.546, 5.795, 5.417], [8.084, 6.955, 13.805], [7.385, 10.188, 15.944], [1.636, 7.568, 6.135], [9.382, 9.805, 12.211], [5.764, 4.244, 8.308], [7.463, 3.054, 9.922], [5.33, 0.988, 12.45], [8.265, 1.59, 6.244], [4.228, 8.255, 9.099], [0.595, 6.79, 10.46], [4.446, 3.255, 10.261], [7.952, 10.327, 10.024], [0.289, 7.352, 5.209], [3.415, 0.221, 6.069], [9.957, 5.781, 11.033], [3.974, 8.087, 12.424], [9.588, 9.929, 8.073], [7.896, 6.938, 12.14], [2.993, 8.814, 10.043], [8.623, 1.668, 11.872], [7.849, 1.303, 7.823], [10.303, 8.498, 8.123], [2.657, 5.803, 8.383], [1.454, 5.911, 9.438], [7.112, 9.356, 7.441], [8.732, 4.411, 6.235], [4.313, 8.902, 7.62], [8.168, 8.371, 5.208], [1.013, 1.702, 9.327], [6.522, 7.816, 17.309], [10.412, 8.028, 9.663], [4.19, 2.051, 7.759], [7.878, 3.098, 5.743], [7.851, 9.562, 17.867], [8.759, 8.251, 14.464], [2.351, 5.737, 17.819], [6.614, 2.733, 17.536], [0.729, 4.054, 23.426], [2.435, 3.195, 17.527], [4.23, 4.055, 23.426], [0.73, 9.304, 23.426], [9.482, 1.645, 21.417], [6.505, 6.889, 14.203], [4.348, 2.995, 19.231], [7.73, 9.302, 23.426], [9.436, 1.849, 19.293], [3.982, 4.51, 17.946], [6.004, 7.115, 19.266], [4.232, 9.303, 23.426], [0.7, 4.395, 17.934], [5.981, 9.62, 21.606], [5.979, 1.647, 21.417], [9.482, 9.62, 21.606], [4.2, 0.539, 19.694], [0.758, 8.297, 19.597], [5.857, 6.23, 16.029], [2.48, 8.153, 22.997], [4.227, 6.863, 23.364], [4.094, 7.173, 16.128], [9.481, 2.903, 22.999], [9.514, 0.394, 17.802], [4.231, 5.488, 21.896], [7.733, 4.054, 23.427], [7.733, 6.862, 23.367], [4.232, 1.613, 23.373], [9.516, 7.115, 19.349], [2.48, 4.372, 21.608], [6.12, 0.245, 17.932], [9.066, 5.742, 14.172], [9.481, 4.367, 21.604], [5.981, 2.903, 23.0], [9.481, 8.152, 22.998], [7.77, 5.769, 19.758], [0.731, 6.861, 23.37], [4.232, 0.241, 21.901], [2.475, 6.899, 21.413], [4.286, 8.22, 19.095], [0.731, 1.612, 23.372], [9.645, 8.366, 17.53], [0.678, 9.753, 18.206], [2.504, 7.107, 19.307], [2.482, 1.65, 21.418], [4.697, 1.456, 16.154], [7.781, 4.424, 18.173], [2.481, 2.905, 23.001], [3.212, 9.429, 15.433], [2.179, 8.356, 17.466], [2.517, 1.864, 19.239], [5.982, 4.371, 21.608], [5.982, 6.896, 21.414], [6.048, 1.752, 19.34], [5.887, 5.448, 18.035], [0.715, 2.952, 19.407], [7.799, 0.461, 19.722], [7.732, 0.238, 21.899], [0.73, 5.49, 21.897], [7.755, 8.276, 19.477], [4.112, 5.753, 19.75], [7.731, 1.612, 23.368], [0.732, 0.24, 21.9], [0.707, 5.73, 19.739], [7.733, 5.487, 21.897], [9.484, 6.896, 21.415], [5.981, 8.153, 22.996], [2.482, 9.624, 21.609], [10.138, 6.81, 15.827], [0.364, 4.657, 15.928], [2.053, 9.83, 12.437], [7.546, 4.973, 16.148], [5.964, 8.209, 11.887], [7.76, 3.031, 19.696], [8.228, 10.444, 13.93], [1.879, 1.315, 14.641], [9.01, 3.768, 15.204], [6.371, 10.239, 12.634], [6.476, 1.396, 16.244], [3.458, 2.849, 14.865], [1.489, 7.414, 15.086], [2.264, 0.471, 17.804], [9.374, 3.194, 17.59], [2.782, 0.003, 13.97], [4.41, 0.958, 13.79], [0.688, 0.485, 19.801], [4.137, 9.897, 17.61], [7.693, 1.982, 14.877], [9.499, 5.771, 17.843]]}, "notes_on_the_results": {"known_limit": "Where our DFT code holds a lanthanide's 4f shell in the core, it uses pslibrary's PAW files with an added f projector. That projector was set by agreement with VASP, so a repeat in VASP isn't wholly independent. "}, "run_times": ["melt and quench of 2 cells with the learned potential PET-MAD, 64 runs (165 atoms): 2,099 to 6,058 s each on 4 vCPUs (AMD EPYC, Intel Xeon).", "r²SCAN relaxation in our DFT code, 128 runs (165 atoms): 140 to 911 s each on 16 vCPUs (AMD EPYC, Intel Xeon).", "HSE06 single point in our DFT code, 4 runs (165 atoms): 481 to 736 s each on 16 vCPUs (AMD EPYC)."]}